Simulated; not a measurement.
{"formula": "BaCuTeF", "space_group": "P4/nmm", "property": "relaxed structure and ground state", "method": {"name": "PBE0", "program": "dft", "in_general": "The crystal is relaxed with density functional theory in a plane-wave PAW code, using PBE0, a hybrid functional with a quarter of exact exchange, with spin. DFT starts from a learned potential's guess (PET-MAD or PET-OMat) where that lies near the starting structure, and from the starting structure too where the guess goes far. A few collinear magnetic orders are tried wherever a moment survives, and the relaxation keeps the starting symmetry unless such an order lowers it. All this is at 0 K, for perfectly ordered crystals, without zero-point energy, spin–orbit coupling, a Hubbard U or long-range dispersion forces. Here r²SCAN relaxes each crystal first and searches its magnetic orders. PBE0 then relaxes it again on a coarser k-mesh, and its energy is corrected to the usual mesh by the change that r²SCAN shows between the two. In HSE06, where we tested it, that leaves an error of about 2 meV per atom in an insulator, and up to 20 in a metal. Where both functionals give a crystal no moments and a gap of over 0.15 eV, and r²SCAN shows that the coarser mesh displaces its structure, that is corrected in the same way.", "caveats": ["PBE0 is meant for wide gaps. In our tests, those that it put under 5 eV were 0.5 eV too wide on average, though ZnO's and AgCl's were a little too narrow.", "Spin–orbit coupling, which is left out, may narrow this gap. In our tests on 257 tellurides, pooled over methods from PBE and r²SCAN to hybrids and G₀W₀, it took 0.2 eV off the gap in the median, and up to 0.6."]}, "values": {"volume_Å3_per_atom": 23.24, "density_g_per_cm3": 6.21, "formation_energy_eV_per_atom": -2.162, "band_gap_eV": 2.67, "least_direct_gap_eV": 2.67, "magnetic_order": "none"}, "structure": {"origin_choice": 2, "cell": {"a": 4.427, "c": 9.485}, "sites": [["Ba", "2c", 0.25, 0.25, 0.3443], ["Cu", "2a", 0.75, 0.25, 0], ["Te", "2c", 0.25, 0.25, 0.8385], ["F", "2b", 0.75, 0.25, 0.5]], "relaxed_in": "PBE0", "starting_structure": "a calculated one from the Materials Project", "before_relaxation": {"space_group": "P4/nmm", "origin_choice": 2, "cell": {"a": 4.449, "c": 9.527}, "sites": [["Ba", "2c", 0.25, 0.25, 0.3412], ["Cu", "2a", 0.75, 0.25, 0], ["Te", "2c", 0.25, 0.25, 0.8409], ["F", "2b", 0.75, 0.25, 0.5]]}}, "notes_on_the_results": {"notes": ["Relaxed BaCuTeF: space group P4/nmm, 8 atoms in the primitive cell, 23.24 Å³ per atom, 6.21 g/cm³", "Neighbours: Ba has 4 F at 2.66 Å and 4 Te at 3.58 Å [BaF₄Te₄ square antiprism]. Cu has 4 Te at 2.69 Å and 4 Cu at 3.13 Å [CuTe₄ tetrahedron]. Te has 4 Cu at 2.69 Å and 4 Ba at 3.58 Å. F has 4 Ba at 2.66 Å. The shortest Ba–Cu distance is 3.95 Å.", "Formation energy: −2.162 eV per atom, from bcc Ba (space group Im-3m), fcc Cu (space group Fm-3m), trigonal Te (space group P3_121) and F₂ molecules.", "Magnetism: no moments.", "r²SCAN had relaxed the crystal to 23.01 Å³ per atom.", "Band gap (PBE0): 2.67 eV, direct, at Γ. Spin–orbit coupling, which is left out, may narrow this gap. In our tests on 257 tellurides, pooled over methods from PBE and r²SCAN to hybrids and G₀W₀, it took 0.2 eV off the gap in the median, and up to 0.6. On this structure r²SCAN's gap is 1.30 eV, and direct. PBE0 is meant for wide gaps. In our tests, those that it put under 5 eV were 0.5 eV too wide on average, though ZnO's and AgCl's were a little too narrow."]}, "run_times": {"this_calculation": ["r²SCAN single point, 4 runs (8 atoms): from 5 s (36 k-points) to 12 s (196 k-points) on 4 vCPUs (AMD EPYC), summing to 34 s.", "r²SCAN relaxation (8 atoms, 75 k-points, 5 steps): 10 s on 4 vCPUs (AMD EPYC).", "PBE0 relaxation (8 atoms, 36 k-points, 5 steps): 46 s on 16 vCPUs (Intel Xeon).", "r²SCAN single point with band energies, 2 runs (8 atoms, 75 k-points): 5 s (bands at 3 k-points) and 10 s (bands at 58 k-points) on 4 vCPUs (AMD EPYC).", "PBE0 single point (8 atoms, 72 k-points): 16 s on 16 vCPUs (Intel Xeon).", "Together these used 20 vCPU-minutes."]}}